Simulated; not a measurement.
{"formula": "Li8Nb2O9", "space_group": "P-1", "property": "point defect", "of": {"defect": "O vacancy", "site": ["O", "2i", 0.4217, 0.364, 0.0563]}, "method": {"name": "r²SCAN supercell at one k-point, searched from several starting structures in PBEsol, relaxed in VASP, given its energies by single points in our DFT code, corrected for its size, and set against HSE06's band edges", "program": "VASP 6.6.1 for the supercells' structures, with our DFT code for their energies, our DFT code for the band edges and the permittivity, and pydefect 0.10.1 for the correction", "known_error": "Seven anion vacancies' levels were 0.6 eV from measured ones on average; formation energies were 0.5 eV off for Schottky and Frenkel pairs, nearly all in halides, and a like calculation of neutral oxygen vacancies was 0.8 eV off. All those tests but the oxygen vacancies' had VASP's energies for the supercells, and not our DFT code's. The cells weren't relaxed again in our DFT code, which would usually change the energies only slightly. A capture's relaxation and emission peak are more sensitive to that."}, "notes": ["In such a compound of Nb, HSE06's gap may be too wide as well as too narrow, and the levels' depths err with it. The edges' error also passes into the formation energies of charged states, and of those with a shallow or localised carrier.", "The remaining notes are on the crystal's structure and ground state.", "In a wide-gap oxide of Ti, V, Nb, Ta, Mo or W, the gap in r²SCAN is typically 0 to 15% below the measured edge of absorption, by our tests."], "caution": "Some of these results are doubtful; see the notes after them.", "values": {"host_band_gap_eV": 4.94, "stable_charges": [2, 1, 0], "further_charges_may_be_stable": true, "transition_levels": [{"charges": "+2/+1", "above_valence_band_eV": 3.86, "below_conduction_band_eV": 1.08}, {"charges": "+1/0", "above_valence_band_eV": 4.39, "below_conduction_band_eV": 0.54}], "formation_energy_with_fermi_level_at_valence_band_top_eV": {"+2": -6.25, "+1": -2.38, "0": 2.01}, "formation_energy_with_fermi_level_in_mid_gap_eV": -1.31, "growth_for_these_energies": {"favours_the_defect": "most", "chemical_potentials_from_elements_at_0_K_eV": {"O": -4.77}, "in_equilibrium_with": ["solid Li₂O from the Materials Project", "solid LiNbO₂ from the Materials Project"]}, "opposite_growth": {"chemical_potentials_from_elements_at_0_K_eV": {"O": -1.1}, "in_equilibrium_with": ["O₂ gas at 1000 K and 1 bar"], "adds_to_formation_energy_eV": 3.67}, "unpaired_electrons": {"+2": 0, "+1": 1, "0": 0}, "capture_of_a_carrier": {"charge_before": 1, "captures": "hole", "zero_phonon_line_eV": 3.86, "relaxation_energy_eV": null, "mean_phonon_energy_meV": null, "huang_rhys_factor": null, "classical_barrier_to_nonradiative_capture_eV": null, "emission_peak_if_radiative_eV": null, "emission_width_at_300_K_eV": null}}, "structure": {"cell": {"a": 5.845, "b": 8.763, "c": 15.144, "alpha": 87.15, "beta": 79.16, "gamma": 70.65}, "sites": [["Li", "2i", 0.0216, 0.1257, 0.0429], ["Li", "2i", 0.0672, 0.6216, 0.462], ["Li", "2i", 0.0913, 0.8776, 0.7368], ["Li", "2i", 0.0957, 0.4083, 0.1429], ["Li", "2i", 0.1705, 0.6239, 0.2383], ["Li", "2i", 0.1751, 0.8702, 0.5372], ["Li", "2i", 0.2056, 0.3732, 0.9605], ["Li", "2i", 0.2445, 0.909, 0.3459], ["Li", "2i", 0.2856, 0.6274, 0.0498], ["Li", "2i", 0.2897, 0.3758, 0.7625], ["Li", "2i", 0.3297, 0.1289, 0.4456], ["Li", "2i", 0.3684, 0.8394, 0.1599], ["Li", "2i", 0.416, 0.3789, 0.5235], ["Li", "2i", 0.4395, 0.8771, 0.9781], ["Li", "2i", 0.4496, 0.1246, 0.261], ["Li", "2i", 0.4741, 0.6589, 0.6483], ["Nb", "2i", 0.0065, 0.3735, 0.3498], ["Nb", "2i", 0.1413, 0.1245, 0.8565], ["Nb", "2i", 0.2426, 0.1274, 0.6385], ["Nb", "2i", 0.3924, 0.6237, 0.8553], ["O", "2i", 0.0229, 0.3555, 0.8567], ["O", "2i", 0.0367, 0.1369, 0.5546], ["O", "2i", 0.0422, 0.8739, 0.2523], ["O", "2i", 0.1005, 0.6342, 0.9404], ["O", "2i", 0.1034, 0.3764, 0.6574], ["O", "2i", 0.1302, 0.1431, 0.3436], ["O", "2i", 0.1462, 0.8877, 0.0629], ["O", "2i", 0.193, 0.6235, 0.7494], ["O", "2i", 0.2053, 0.3842, 0.4365], ["O", "2i", 0.2638, 0.8731, 0.8429], ["O", "2i", 0.2775, 0.6142, 0.5593], ["O", "2i", 0.3094, 0.3725, 0.2471], ["O", "2i", 0.3401, 0.113, 0.9437], ["O", "2i", 0.359, 0.8961, 0.643], ["O", "2i", 0.4217, 0.364, 0.0563], ["O", "2i", 0.4238, 0.1251, 0.7506], ["O", "2i", 0.4747, 0.8575, 0.441], ["O", "2i", 0.4882, 0.6059, 0.1558]], "relaxed_in": "r²SCAN", "starting_structure": "a calculated one from the Materials Project"}, "ground_state": {"method": "r²SCAN", "program": "our DFT code", "energy_above_hull_meV_per_atom": 0, "magnetic_order": "none"}, "notes_on_the_results": {"notes": ["Charges from +2 to 0 were calculated, in a supercell of 152 atoms whose images lie 8.8 Å apart. There, at one mean-value k-point, away from Γ, VASP relaxed eight defect structures with PBEsol, and then, with r²SCAN, the best at each charge that the defect held. A relaxation stops, often at its first step in the second functional, once it is predicted to gain under 4 meV more in the first or 8 meV in the second, and that gain is counted. One that runs out of steps may have up to 50 meV left. The size correction (after Kumagai and Oba) uses a static permittivity of 18 to 21 by axis. Of three sites it is on the one that is lowest at a charge of +2, by 0.07 and 0.26 eV in PBEsol. Its other charges were started only there, and on another site its levels may differ. Of the 18 sites that O has, only three were calculated.", "Aligned by the mean electrostatic potential, HSE06's valence-band top lies 0.77 eV below r²SCAN's, and its conduction-band bottom 0.33 eV above r²SCAN's, whose gap is 3.84 eV with the supercell's settings. Unless it is said below, a deep level stays put while those edges move, so its depth changes by that edge's shift.", "The formation energies and levels are from single points in our DFT code with r²SCAN, at the same k-point, on the structures that VASP relaxed: the perfect cell's and the defect's at charges of +2, +1 and 0. The elements' energies are our DFT code's too, as the chemical potentials are. The structures, the spins, the orbitals that decide which states count and the relaxation that follows a capture are VASP's. So are r²SCAN's own gap and band edges above, and the energy by which the perfect crystal traps a carrier, which therefore compares only roughly with the energies here.", "At a charge of +2, its nearest Nb (at first 1.90 Å away) moves about 0.3 Å outwards, and its 5 nearest Li (at first 2.03 to 2.18 Å away) move about 0.25 Å outwards. At a charge of +1, with one unpaired electron and 56% of the atoms' spin on one Nb, its nearest Nb (at first 1.90 Å away) moves about 0.15 Å outwards, and its 5 nearest Li (at first 2.03 to 2.18 Å away) move about 0.15 Å outwards. At a charge of 0, its nearest Nb (at first 1.90 Å away) moves about 0.15 Å outwards, and its 5 nearest Li (at first 2.03 to 2.18 Å away) move about 0.1 Å outwards.", "At a charge of +1 the defect can capture a hole from the valence-band top, which frees 3.86 eV. The energy that the atoms then give to phonons is too sensitive to the small forces that were left on the initial structure, so it isn't given, and nor is what follows from it. Any error in HSE06's gap passes into these energies. The hole is taken from its band's edge, though by this method it first traps itself in this crystal, by 0.84 eV, which would lower the zero-phonon line by as much.", "No run was made at a negative charge, since the search stops where PBEsol shows no level of the defect's own for more electrons, so such a state isn't ruled out.", "O₂ is taken as no richer than at 1000 K and 1 bar, and all else is at 0 K. With the Fermi level less than 3.12 eV above the valence-band top its energy is below zero, so it would form until it had pushed the Fermi level back."]}, "run_times": {"this_property": ["Our DFT code, r²SCAN single point (76 atoms, 16 k-points): 25 s on 4 vCPUs (Intel Xeon 6975P-C).", "Our DFT code, HSE06 single point with band energies (76 atoms, 12 k-points, bands at 3 k-points): 5.0 min on 32 vCPUs (Intel Xeon).", "Our DFT code, r²SCAN single point with band energies (76 atoms, 30 k-points, bands at 4 k-points): 11 s on 16 vCPUs (AMD EPYC).", "Our DFT code, r²SCAN DFPT Γ-point phonons, permittivity and Born charges with their ground state (76 atoms, 16 k-points, further k-points of its own for the field's response): 13 s on one H100 GPU.", "pydefect, finite-size charge corrections, 10 runs: 2 to 7 s each on 4 vCPUs, summing to 27 s.", "Our DFT code, r²SCAN single point, 4 runs (1 k-point): from 37 s (152 atoms) to 1.9 min (151 atoms, spin-polarised, charged cell) on 4 vCPUs (Intel Xeon), summing to 5.1 min.", "Its runs, timed or not, include those on the perfect crystal, and any on an element, but not those behind its hull of competing phases."]}}